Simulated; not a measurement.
{"formula": "BaAg2TiS4", "space_group": "I222", "property": "Seebeck coefficient against doping and temperature", "of": {"carriers": "holes"}, "method": {"name": "Boltzmann equation at a constant relaxation time, on HSE06's bands with spin–orbit coupling, as our own script fitted them to its levels and r²SCAN's", "program": "The DFT code and BoltzTraP2 26.3.1", "known_error": "In our tests on 16 doped crystals with gaps under 1 eV in r²SCAN, it missed 66 measured coefficients by 20 μV/K in the median, and nine in ten by under 70."}, "notes": ["BoltzTraP2 interpolated the bands from 129 k-points that symmetry leaves distinct, and misses further points near the edges by about 1 meV.", "Each mass is that of one parabolic band with as many holes and the same conductivity or Seebeck coefficient.", "The values without an axis are for grains of all orientations side by side.", "While one sign of carrier conducts, the coefficient depends on how the relaxation time changes with energy, and not on its length. The second set of values has scattering in proportion to the density of states, which in doped crystals missed measurements by more, nearly always falling short, and sometimes had the wrong sign.", "The highest power factor is sought among the dopings of 10¹⁷ to 10²¹ per cm³ that give the coefficient the carriers' own sign, and leave the Fermi level within 0.5 eV of the gap.", "Doping only moves the Fermi level in the static crystal's bands, which is crude at 10²¹ per cm³. Phonon drag and polarons are left out, and whether the crystal can be so doped or so heated isn't calculated.", "The remaining notes are on the crystal's structure and ground state.", "r²SCAN puts Cu's and Ag's filled d levels too high, so such a compound's gap is typically 0.6 to 1.1 eV too narrow, and can close."], "caution": "Some of these results are doubtful; see the notes after them.", "structure": {"cell": {"a": 6.551, "b": 7.21, "c": 8.194}, "sites": [["Ag", "4i", 0, 0, 0.3199], ["Ba", "2b", 0.5, 0, 0], ["Ti", "2d", 0, 0.5, 0], ["S", "8k", 0.1892, 0.3102, 0.837]], "relaxed_in": "r²SCAN", "starting_structure": "a calculated one from the Alexandria database"}, "values": {"net_doping_per_cm3": [1e+18, 1e+19, 1e+20, 1e+21], "seebeck_coefficient_microvolt_per_K": {"300 K": [373, 185, 56, null], "600 K": [464, 270, 106, null], "900 K": [519, 324, 147, null]}, "seebeck_coefficient_with_scattering_by_density_of_states_microvolt_per_K": {"300 K": [323, 142, 30, null], "600 K": [411, 219, 64, null], "900 K": [462, 267, 95, null]}, "seebeck_coefficient_by_axis_microvolt_per_K": {"a": {"300 K": [374, 187, 58, null], "600 K": [468, 274, 110, null], "900 K": [525, 329, 152, null]}, "b": {"300 K": [375, 187, 58, null], "600 K": [467, 273, 108, null], "900 K": [523, 327, 150, null]}, "c": {"300 K": [370, 183, 53, null], "600 K": [460, 266, 101, null], "900 K": [513, 317, 140, null]}}, "conductivity_over_relaxation_time_1e18_per_ohm_m_s": {"300 K": [0.071, 0.7, 6.2, null], "600 K": [0.067, 0.66, 6.0, null], "900 K": [0.063, 0.62, 5.8, null]}, "conductivity_over_relaxation_time_by_axis_1e18_per_ohm_m_s": {"a": {"300 K": [0.063, 0.62, 5.8, null], "600 K": [0.06, 0.6, 5.6, null], "900 K": [0.058, 0.57, 5.5, null]}, "b": {"300 K": [0.056, 0.56, 5.1, null], "600 K": [0.054, 0.54, 5.0, null], "900 K": [0.051, 0.51, 4.8, null]}, "c": {"300 K": [0.093, 0.91, 7.8, null], "600 K": [0.086, 0.84, 7.4, null], "900 K": [0.078, 0.77, 7.0, null]}}, "undoped_seebeck_coefficient_microvolt_per_K": {"900 K": 496}, "undoped_seebeck_coefficient_with_scattering_by_density_of_states_microvolt_per_K": {"900 K": 714}, "undoped_seebeck_coefficient_by_axis_microvolt_per_K": {"a": {"900 K": 534}, "b": {"900 K": 576}, "c": {"900 K": 422}}, "undoped_conductivity_over_relaxation_time_1e18_per_ohm_m_s": {"900 K": 0.0028}, "undoped_conductivity_over_relaxation_time_by_axis_1e18_per_ohm_m_s": {"a": {"900 K": 0.0025}, "b": {"900 K": 0.0022}, "c": {"900 K": 0.0037}}, "undoped_carriers_of_each_sign_per_cm3": {"900 K": 3.7e+16}, "fermi_level_below_the_valence_band_top_eV": {"300 K": [-0.05, 0.03, 0.18, null], "600 K": [-0.15, -0.02, 0.17, null], "900 K": [-0.28, -0.09, 0.14, null]}, "conductivity_mass_in_electron_masses": {"300 K": [0.4, 0.4, 0.45, null], "600 K": [0.42, 0.43, 0.47, null], "900 K": [0.45, 0.46, 0.49, null]}, "seebeck_mass_in_electron_masses": {"300 K": [0.39, 0.39, 0.41, null], "600 K": [0.4, 0.4, 0.42, null], "900 K": [0.41, 0.41, 0.42, null]}, "highest_power_factor_over_relaxation_time_1e10_W_per_m_K2_s": {"300 K": 2.6, "600 K": 7.0, "900 K": 12}, "doping_at_that_power_factor_per_cm3": {"300 K": 2e+19, "600 K": 6e+19, "900 K": 1e+20}, "seebeck_coefficient_at_that_power_factor_microvolt_per_K": {"300 K": 136, "600 K": 136, "900 K": 137}, "gap_of_these_bands_eV": 1.25}, "ground_state": {"method": "r²SCAN", "program": "dft", "energy_above_hull_meV_per_atom": 2, "magnetic_order": "none"}, "notes_on_the_results": {"notes": ["The bands are r²SCAN's, corrected by a fit to HSE06's own levels at 44 k-points. Near the edges the fit misses a point that is left out of it by about 4 meV, on average.", "The bands have a gap of 1.25 eV, against a gap of 0.59 eV in r²SCAN with spin–orbit coupling.", "Within 0.3 eV of their top, the valence bands have maxima at the zone-boundary point k = (0, 0, 1) (one valley). Here k is in the reciprocal axes of the conventional cell. Valleys with a barrier of under 15 meV between them count as one.", "The undoped values hang on the gap, and the coefficient above all on the assumption that electrons and holes have the same relaxation time. At 900 K they hold only for a perfect crystal, since a real one's defects can outnumber so few carriers. At 300 and 600 K the gap is too wide for the sums to give them.", "A null Seebeck coefficient at one doping is where the Fermi level would lie over 0.5 eV beyond the gap, which wasn't calculated."]}, "run_times": {"this_property": ["r²SCAN+SOC single point with band energies, 5 runs (8 atoms, 96 k-points): from 14 s (bands at 8 k-points) to 30 s (bands at 46 k-points) on 16 vCPUs (Intel Xeon), summing to 1.9 min.", "Gaussian-process model of a hybrid's correction to the bands, 3 runs: 1 to 2 s each on 4 vCPUs (AMD EPYC), summing to 4 s.", "HSE06+SOC single point with band energies, 2 runs (8 atoms, 3×3×3 k-mesh, light settings): 4.2 min (bands at 20 k-points) and 4.2 min (bands at 16 k-points) on 16 vCPUs (Intel Xeon).", "BoltzTraP2, band interpolation and Boltzmann transport (8 atoms, 12 bands, 129 irreducible k-points): 8 s on 4 vCPUs (AMD EPYC).", "BoltzTraP2, band interpolation and search for valleys (8 atoms, 12 bands, 129 irreducible k-points): 4 s on 4 vCPUs (AMD EPYC).", "Together these used 2.8 vCPU-hours."]}}